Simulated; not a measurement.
{"formula": "Hf4AlSi", "space_group": "I422", "property": "orbital make-up of the electronic states", "method": {"name": "r²SCAN, with Löwdin's projections of the states", "program": "our DFT code", "known_error": "In our tests on 61 crystals, our DFT code and VASP agreed within 0.05 eV on a centre and 1 point on a share nine times in ten, but another choice of orbitals often changes a share by 10 to 60% of itself, and typically moves a centre by 0.1 eV, or by 0.3 for an early metal's d and 0.7 for a metal's p."}, "notes": ["Our DFT code projects the states on free atoms' orbitals, made orthogonal by Löwdin's method, and our own script averages over energy, so counts and shares are approximate.", "A shell's centre is the mean energy of the middle 80% of its filled states, over all its element's atoms, and its marks are the means around their 10% and 90% points. Its count includes its share of the bonds, so a formally empty shell has one too.", "Energies are from the Fermi level, and states are counted down to −17 eV. A shell may have gaps between its marks, so its centre is a mean and needn't be a level. Weight in a distant band can pull a mark far out, and the centre too.", "Densities of states are of both spins, and are converged to about 5%, except beside narrow peaks and in dips. Those at the Fermi level are averaged over about 0.1 eV, so beside a steep edge they take in its tail.", "The rest of the states lies in shells that aren't named, such as most elements' outer s, or in no orbital, as between the atoms. Most metals' empty p shells aren't projected on, so their neighbours' counts and shares take in part of that weight.", "These states are calculated without spin–orbit coupling, which would split Hf 5d."], "values": {"filled_shells": {"Hf 5d": {"electrons_per_atom": 3.0, "centre_eV": -1.36, "lower_mark_eV": -4.3, "upper_mark_eV": -0.3}, "Al 3p": {"electrons_per_atom": 2.4, "centre_eV": -2.49, "lower_mark_eV": -6.9, "upper_mark_eV": -0.4}, "Si 3p": {"electrons_per_atom": 3.1, "centre_eV": -2.97, "lower_mark_eV": -5.7, "upper_mark_eV": -0.9}}, "states_at_the_fermi_level_per_eV_per_atom": 0.62, "mean_states_per_eV_per_atom_in_ranges_from_the_fermi_level": {"−1.5 to 0 eV": 1.17, "−0.3 to 0 eV": 0.79, "0 to 0.3 eV": 0.44, "0 to 1.5 eV": 0.44}, "shares_at_the_fermi_level_percent": {"Hf 5d": 79, "Al 3p": 9, "Si 3p": 4, "the rest": 9}, "states_at_the_fermi_level_per_eV_per_atom_of_its_element": {"Hf 5d": 0.73, "Al 3p": 0.32, "Si 3p": 0.13}}, "structure": {"cell": {"a": 6.671, "c": 5.217}, "sites": [["Hf", "8j", 0.1541, 0.6541, 0.25], ["Al", "2a", 0, 0, 0], ["Si", "2b", 0, 0, 0.5]], "relaxed_in": "r²SCAN", "starting_structure": "a calculated one from the Materials Project"}, "ground_state": {"method": "r²SCAN", "program": "our DFT code", "energy_above_hull_meV_per_atom": 10, "magnetic_order": "none"}, "notes_on_the_results": {"notes": ["Within 1.5 eV of the Fermi level the density of states, per eV and atom and averaged over about 0.1 eV, is highest (1.62) at −0.70 eV. It stays above half of that from −1.43 to −0.18 eV. Within 1.5 eV of the Fermi level it is lowest (0.30) at +0.30 eV."]}, "run_times": {"this_property": ["Our DFT code, r²SCAN single point with density of states (6 atoms, 9×9×9 k-mesh, 16×16×16 k-mesh for the density of states): 23 s on 16 vCPUs (AMD EPYC)."]}}